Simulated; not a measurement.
{"formula": "CdS", "space_group": "F-43m", "property": "the thermal expansion, the Grüneisen parameter, and the volume and bulk modulus when warm", "method": {"name": "quasi-harmonic phonons, starting from the crystal as relaxed in r²SCAN", "program": "The DFT code; the learned potential PET-OMAD; the learned potential PET-MAD; the learned potential PET-OMat", "settings": {"functional": "r2SCAN", "axes": false}, "run_in": "r²SCAN", "by_quantity": ["bulk modulus: r²SCAN, Reuss's bound at 300 K", "Grüneisen parameter, linear thermal expansion: r²SCAN, quasi-harmonic to first order, at 300 K", "heat capacity: r²SCAN, quasi-harmonic to first order, at constant pressure, with the electrons' part, if any, at 300 K", "mean linear thermal expansion: r²SCAN, quasi-harmonic to first order"], "in_general": "Phonons at a few wavevectors are calculated with the crystal pulled and pushed, after relaxing it in the chosen functional. Grüneisen's relation gives the expansion, at the volume of 0 K. Further anharmonicity and magnetic disorder are left out. For 50 simple crystals at 300 K, PBEsol and r²SCAN were typically 5–10% off measurement, and one time in ten a quarter off (Adachi, 2009; Corruccini and Gniewek, 1961; others). The DFT code gives the forces and stresses. Our own scripts take the compliance and the phonons by finite differences, and sum over the modes. Learned potentials, on structures that they relaxed, usually guide the choice of wavevectors and swelling.", "caveats": ["Learned potentials only chose its wavevectors and screened its stability.", "This first-order formula was chosen here over the full quasi-harmonic one because it matched measured expansions better, and this crystal may have been among those compared."]}, "caution": "Some of these results are doubtful; see the notes after them.", "structure": {"cell": {"a": 5.878}, "sites": [["Cd", "4a", 0, 0, 0], ["S", "4c", 0.25, 0.25, 0.25]], "relaxed_in": "r²SCAN", "starting_structure": "a measured one from the Crystallography Open Database"}, "values": {"mean_linear_thermal_expansion_at_300_K_by_r²SCAN_in_10⁻⁶/K": 4.0, "mean_linear_thermal_expansion_from_300_to_1000_K_by_r²SCAN_in_10⁻⁶/K": 4.7, "mean_Grüneisen_parameter_at_300_K_by_r²SCAN": 0.48, "thermal_pressure_coefficient_at_300_K_by_r²SCAN_in_MPa/K": 0.72, "Reuss_bulk_modulus_at_300_K_by_r²SCAN_in_GPa": "59.4 (and 60.6 at 0 K without vibrations)", "heat_capacity_at_constant_pressure_at_300_K_by_r²SCAN_in_J/(K·mol_of_atoms)": 23.2, "volume_at_300_K_with_vibrations_by_r²SCAN_in_Å³_per_atom": "25.52 (and 25.39 without them)", "mean_linear_thermal_expansion_at_300_K_in_the_full_quasi-harmonic_approximation_by_r²SCAN_in_10⁻⁶/K": 4.2, "share_of_the_positive_part_of_the_expansion_at_300_K_that_modes_with_a_negative_Grüneisen_parameter_cancel_by_r²SCAN_in_%": 49}, "notes_on_the_results": {"notes": ["Thermal expansion, quasi-harmonic to first order, in the DFT code with r²SCAN. The phonons are frozen waves at 6 special wavevectors, in supercells of up to 12 atoms, with the crystal pulled and pushed by up to 0.8%. The wavevectors were chosen by the learned potentials PET-OMAD and PET-MAD, which give 3.6 and 2.9 × 10⁻⁶/K for the mean coefficient, on structures that the potentials relaxed and DFT didn't. In our tests such a set typically missed a denser one's mean coefficient by 1%, and one time in ten by 4%.", "At 300 K the mean linear coefficient is 4.0 × 10⁻⁶/K. The mean coefficient is 0.0 at 100 K, 3.1 at 200 K, 4.4 at 400 K, 4.6 at 500 K, 4.8 at 700 K, 4.9 at 1000 K and 4.9 at 1300 K, and averages 4.7 from 300 to 1000 K. The modes and the stiffness are kept as at 0 K, so a real crystal's coefficient usually rises further when hot.", "At 300 K the coefficient is the mean Grüneisen parameter, 0.48, times the heat capacity, 1.51 J/(K cm³), over three times the bulk modulus, 59.6 GPa by Reuss's bound, all at the volume that zero-point motion gives at 0 K. The first two multiply to the thermal pressure coefficient, by which the pressure rises at fixed volume: 0.72 MPa/K. The full quasi-harmonic approximation, which lets the crystal soften as it swells and here, as a simplification, takes each frequency as a straight line in the strain, gives 4.2 × 10⁻⁶/K, and in insulators tends to overshoot.", "The lower half of the modes, at 76 cm⁻¹ on average and with 89% of their kinetic energy on Cd, have a Grüneisen parameter of −0.52, and add −2.3 × 10⁻⁶/K to the mean coefficient. For the upper half (268 cm⁻¹, 89% on S) those are 1.60 and 6.4. In our test, a finer set of wavevectors typically moved such a parameter by under 0.1, but by up to 0.4, and a frequency by up to 6%.", "Modes with a negative Grüneisen parameter, which stiffen as the crystal swells, take 3.9 × 10⁻⁶/K from the mean coefficient, which is 49% of what the rest adds. They lie at 50 cm⁻¹ on average, with 86% of their kinetic energy on Cd.", "Zero-point motion changes the static crystal's volume by +0.42%, and warming to 300 K by a further +0.12%, which makes 25.52 Å³ per atom. That takes the bulk modulus from the static crystal's 60.6 GPa to 59.4. The heat capacity at 300 K is 23.2 J/(K·mol of atoms) at constant volume, and 23.2 at constant pressure.", "The calculated modes' frequencies follow, in cm⁻¹ at the volume of 0 K, with each one's Grüneisen parameter under an even pressure in brackets. At q = (1/6, 1/6, 1/6), which stands for 7.4% of the zone: 2 × 26 (−1.66), 70 (1.05), 2 × 232 (1.84), 293 (1.18). At L, which stands for 3.7% of the zone: 2 × 41 (−2.70), 135 (0.80), 2 × 246 (1.83), 295 (1.38). At q = (1/2, 1/6, 1/6), which stands for 22.2% of the zone: 46 (−1.70), 52 (−0.71), 108 (1.09), 249 (1.80), 250 (1.75), 291 (1.26). At q = (1/2, 1/2, 1/6), which stands for 22.2% of the zone: 45 (−2.07), 63 (−0.50), 124 (1.00), 247 (1.83), 262 (1.63), 292 (1.39). At q = (5/6, 1/6, 1/6), which stands for 22.2% of the zone: 53 (−2.07), 65 (−0.91), 137 (1.15), 263 (1.76), 270 (1.59), 287 (1.41). At q = (5/6, 1/2, 1/6), which stands for 22.2% of the zone: 57 (−1.24), 73 (−0.49), 132 (1.18), 261 (1.73), 272 (1.46), 289 (1.53). Here q is in the reciprocal axes of the conventional cell.", "In DFT the crystal is stable at the wavevectors that were calculated, near the volume that zero-point motion gives it, and hasn't been tested elsewhere. It is stable throughout the zone in the learned potentials PET-OMAD, PET-MAD and PET-OMat, on structures that the potentials relaxed and DFT didn't. Left out are defects, melting and other changes of phase, and any anharmonicity beyond the modes' shift with strain."], "on_the_method": {"caveats": ["The wavevectors were chosen by the learned potentials PET-OMAD and PET-MAD, which give 3.6 and 2.9 × 10⁻⁶/K for the mean coefficient, on structures that the potentials relaxed and DFT didn't. In our tests such a set typically missed a denser one's mean coefficient by 1%, and one time in ten by 4%.", "For the upper half (268 cm⁻¹, 89% on S) those are 1.60 and 6.4. In our test, a finer set of wavevectors typically moved such a parameter by under 0.1, but by up to 0.4, and a frequency by up to 6%."]}}, "run_times": {"this_calculation": ["The learned potential PET-OMAD, relaxation, and quasi-harmonic phonons in supercells (2-atom unit cell): 31 s on 4 vCPUs (AMD EPYC).", "The learned potential PET-MAD, relaxation, and quasi-harmonic phonons in supercells (2-atom unit cell): 38 s on 4 vCPUs (AMD EPYC).", "The learned potential PET-OMat, relaxation, and quasi-harmonic phonons in supercells (2-atom unit cell): 30 s on 4 vCPUs (AMD EPYC).", "r²SCAN single point, 14 runs: from 3 s (2 atoms, 432 k-points) to 92 s (12 atoms, 84 k-points) on 4 vCPUs (Intel Xeon), summing to 8.7 min.", "r²SCAN single point, 30 runs (12 atoms): from 8 s (84 k-points) to 44 s (96 k-points, 538 eV cutoff) on 16 vCPUs, summing to 8.5 min.", "Together these used 3.0 vCPU-hours."]}}